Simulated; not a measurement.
{"formula": "Hf3N4", "space_group": "I-43d", "property": "point defect", "of": {"defect": "interstitial N"}, "method": {"name": "DD-RSH-CAM supercell at one k-point, with the atoms held where r²SCAN left them after a search in PBEsol, and corrected for its size", "program": "VASP 6.6.1, with our DFT code for the band gap and the permittivities, and pydefect 0.10.1 for the correction", "known_error": "This sort of defect wasn't checked systematically, but donors' levels deeper than 0.1 eV were 0.4 eV from measured ones on average, and anion vacancies' 0.2 eV."}, "notes": ["Each charge's spin was chosen in PBEsol, at a k-point that splits degenerate levels, so a higher one may be the true one. Only the nearest neighbours are listed, so longer bonds may be left out.", "The remaining notes are on the crystal's structure and ground state.", "The measured crystal that matches it was made under high pressure, and may be only metastable at normal pressure.", "A real form can lie above another if it is made at high pressure or temperature. DFT can also misrank two forms, as r²SCAN puts rutile above anatase, and hcp Co above bcc.", "The gap in r²SCAN is typically 20 to 30% too narrow, by our tests.", "With spin–orbit coupling a gap in r²SCAN is usually too narrow, so it needn't be nearer the real one than the gap without."], "caution": "Some of these results are doubtful; see the notes after them.", "structure": {"cell": {"a": 6.708}, "sites": [["Hf", "12a", 0.375, 0, 0.25], ["N", "16c", 0.0649, 0.0649, 0.0649]], "relaxed_in": "r²SCAN", "starting_structure": "a measured one from the Crystallography Open Database"}, "values": {"host_band_gap_eV": 1.87, "stable_charges": null, "transition_levels": [{"charges": "+1/0", "above_valence_band_eV": 0.51, "below_conduction_band_eV": 1.36}, {"charges": "0/-1", "above_valence_band_eV": 0.6, "below_conduction_band_eV": 1.28}]}, "ground_state": {"method": "r²SCAN", "program": "our DFT code", "energy_above_hull_meV_per_atom": 87, "magnetic_order": "none"}, "notes_on_the_results": {"notes": ["Charges from +1 to −3 were calculated, in a supercell of 56 atoms whose images lie 9.5 Å apart. There, at one mean-value k-point, away from Γ, VASP relaxed 16 defect structures with PBEsol, and then, with r²SCAN, the best at each charge that the defect held. A relaxation stops, often at its first step in the second functional, once it is predicted to gain under 4 meV more in the first or 8 meV in the second, and that gain is counted. One that runs out of steps may have up to 50 meV left. The size correction (after Kumagai and Oba) uses a static permittivity of 41.", "VASP then ran DD-RSH-CAM on three of the defect's structures and on the perfect cell, with the atoms held. Those are the states that were stable in r²SCAN or might become so, and the hybrid hasn't tested any other charge. The valence-band top is the perfect cell's highest level, moved by r²SCAN's step from its k-point to the true top, and the gap of 1.9 eV is DD-RSH-CAM's by our DFT code. These values leave out spin–orbit coupling, which narrows the ground state's gap by 0.11 eV. DD-RSH-CAM's share of exact exchange falls from 100% at short range to 10% at long range, which is the inverse of the crystal's electronic permittivity, and is half way between at 0.3 Å. Where a band edge is made of d levels whose shell isn't full, DD-RSH-CAM's gap can be far too wide: by 1 to 3 eV in the monoxides from MnO to NiO (Liu et al., 2020, J. Phys.: Condens. Matter 32, 015502). In our tests it is 0.7 eV too wide in TiO₂, whose shell is empty, and in LiCoO₂, whose cobalt has no moment, it is 6.5 eV where HSE06 gives 4.2.", "The study in r²SCAN has these doubts. A separate search, for the crystal's doping limits, found this defect lower, with a formation energy at the valence-band top of 2.93 eV at a charge of +3. So which charges are stable isn't settled, nor is any level or energy that this undercuts. The hybrid ran only on its structures, so a level beside a charge of +3 isn't settled here either.", "As the Fermi level rises through the gap, the defect's charge seems to go from +1 to 0, then −1. (+1/0) lies 0.51 eV above the valence-band top and 1.36 eV below the conduction-band bottom. (0/−1) lies 0.60 eV above the valence-band top and 1.28 eV below the conduction-band bottom.", "Counting from the valence-band top, the study from r²SCAN's energies, in HSE06's gap of 1.9 eV, has (+1/0) at 0.55 eV; (0/−1) at 0.65 eV. That puts (+1/0) 1.40 eV and (0/−1) 1.30 eV below HSE06's conduction-band bottom.", "At a charge of −1, it has 1 N at 1.39 Å. At a charge of 0, with one unpaired electron and 49% of the atoms' spin on two N, it has 1 N at 1.33 Å. At a charge of +1, it has 1 N at 1.28 Å.", "At a charge of 0, DD-RSH-CAM leaves a force of 1.0 eV/Å, net of any in the perfect cell, on an atom, so that state might gain up to some tenths of an eV by relaxing.", "The charge 0 is stable by only 0.04 eV, which is within this method's error, so it may not be stable at all.", "The remaining notes are on the crystal's structure and ground state.", "The crystal lies 87 meV per atom above another structure of this formula, one from OQMD in space group C2/m."]}, "run_times": {"this_property": ["Our DFT code, r²SCAN DFPT permittivity and Born charges with their ground state (14 atoms, 6×6×6 k-mesh, further k-points of its own for the field's response): 16 s on 16 vCPUs (AMD EPYC).", "Our DFT code, RPA@r²SCAN dielectric matrix at one q-point with its ground state (14 atoms, 2×2×2 k-mesh, 630 empty bands, 150 eV screening cutoff): 13 s on 16 vCPUs (AMD EPYC).", "Our DFT code, DD-RSH-CAM single point (14 atoms, 5×5×5 k-mesh): 49 s on 16 vCPUs (AMD EPYC).", "Our DFT code, DD-RSH-CAM's screened stand-in single point with band energies (14 atoms, 5×5×5 k-mesh, bands at 1 k-point): 79 s on 16 vCPUs (AMD EPYC).", "Our DFT code, HSE06 single point with band energies (14 atoms, 5×5×5 k-mesh, bands at 1 k-point): 54 s on 16 vCPUs (AMD EPYC).", "Our DFT code, r²SCAN single point with band energies (14 atoms, 5×5×5 k-mesh, bands at 4 k-points): 10 s on 4 vCPUs (AMD EPYC).", "Our DFT code, r²SCAN DFPT Γ-point phonons, permittivity and Born charges with their ground state (14 atoms, 6×6×6 k-mesh, further k-points of its own for the field's response): 65 s on 16 vCPUs (AMD EPYC).", "pydefect, finite-size charge corrections, 22 runs: 2 to 4 s each on 4 vCPUs (AMD EPYC), summing to 51 s.", "Its runs, timed or not, include those on the perfect crystal, and the semilocal search for the defect's structures."]}}